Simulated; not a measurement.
{"material": "amorphous Y₂Zr₂O₇ on Ge", "family": "amorphous insulators on silicon, germanium and other cubic channels", "design": {"channel": "Ge", "host": "Zr", "guest": "Y", "share": 0.5, "nitrogen": 0}, "what": "one cell of amorphous Y₂Zr₂O₇", "formula": "Y18Zr18O63", "method": "Quenched from the melt with the learned potential PET-MAD, which also gave the vibrations, and relaxed with its cell in r²SCAN (our DFT code). The gap with vibrations is from one snapshot, so its difference from the gap at rest is noisy. A gap is at Γ. It passes over one filled level for every 20 anions, and up to as many empty ones that are spread over fewer than ten atoms. The optical permittivity is from r²SCAN in VASP.", "check_against_measurements": {"summary": "This method failed its check, against internal photoemission from one group on 12 channels and photoemission from seven groups on silicon. Between channels, a change in the insulator's conduction edge over the channel's valence edge was 0.68 eV off (root mean square), where 0.5 was allowed and predicting no change gives 0.70. A change of insulator was 0.69 eV off for electrons, against 0.64, and 0.87 for holes, against 0.92. Without silica, both were about twice as far off as predicting no change. Against internal photoemission, the conduction edges of insulators other than silica lay 0.5 eV too low on silicon, on average, and 0.5 eV too high on germanium. Barriers for holes were 0.7 eV too high on average, and Al₂O₃'s and HfO₂'s on silicon 0.9 to 2.3 eV too high. Nine of the alloy channels weren't compared, SiGe among them. The channel's gap, which the barrier for electrons subtracts, is unchecked, as are the density, the permittivity and the bonds.", "properties": {}}, "caveats": ["By our own rule, a cell is partly crystallised if its cations' strongest Bragg peak is over half a perfect crystal's. Glassy ones have 0.15 to 0.4 of it, and some lie between.", "The hybrid's gaps of these glasses can miss those of real films by about 2 eV either way. Silica's is 9.9 eV against a measured 8.9 (Afanas'ev and Stesmans, 2000)."], "quench_ps": 14.1, "partly_crystallised": false, "density_g_cm3": 5.108, "optical_permittivity_zz": 4.08, "gap_ev": {"r2scan": 4.337, "hse06": 5.408, "dielectric_dependent_pbe0": 6.123, "dielectric_dependent_pbe0_with_vibrations": 5.71}, "cations": {"Y": {"anions_around": 7.0, "median_bond_angstrom": 2.311}, "Zr": {"anions_around": 6.278, "median_bond_angstrom": 2.109}}, "largest_force_left_ev_angstrom": 0.223, "structure_from_learned_potential": {"lattice_angstrom": [[11.154, 0.0, 0.0], [0.0, 11.154, 0.0], [0.0, 0.0, 11.154]], "sites_fractional": [["O", 0.6472, 0.7678, 0.0764], ["Y", 0.3385, 0.92, 0.1872], ["Y", 0.6367, 0.7881, 0.4663], ["Y", 0.0986, 0.1646, 0.1037], ["O", 0.343, 0.7133, 0.1906], ["O", 0.5945, 0.6643, 0.636], ["O", 0.2288, 0.2968, 0.4883], ["Y", 0.9008, 0.1784, 0.7053], ["Y", 0.262, 0.3714, 0.9249], ["Zr", 0.1887, 0.7312, 0.6762], ["O", 0.237, 0.0698, 0.5516], ["O", 0.8946, 0.5572, 0.8515], ["Y", 0.4169, 0.5198, 0.1968], ["Zr", 0.9263, 0.3917, 0.9213], ["O", 0.4562, 0.3878, 0.3532], ["O", 0.0376, 0.0328, 0.8256], ["O", 0.3614, 0.1339, 0.2499], ["O", 0.6598, 0.4897, 0.8153], ["Zr", 0.6127, 0.3106, 0.7806], ["O", 0.6978, 0.9225, 0.2944], ["Zr", 0.5331, 0.5364, 0.9403], ["Y", 0.1125, 0.4099, 0.6146], ["O", 0.4901, 0.3271, 0.6464], ["O", 0.4718, 0.3647, 0.9012], ["O", 0.3606, 0.5367, 0.004], ["Zr", 0.8983, 0.971, 0.929], ["O", 0.5092, 0.8893, 0.5837], ["Zr", 0.3448, 0.2147, 0.6264], ["O", 0.9434, 0.0394, 0.553], ["Y", 0.559, 0.0706, 0.2977], ["O", 0.3355, 0.7462, 0.5383], ["O", 0.9276, 0.8412, 0.0718], ["Zr", 0.8834, 0.8847, 0.6571], ["O", 0.0077, 0.3342, 0.7732], ["O", 0.2562, 0.1766, 0.9691], ["O", 0.8821, 0.8078, 0.8305], ["O", 0.1226, 0.2644, 0.2696], ["Y", 0.446, 0.1925, 0.0489], ["O", 0.7935, 0.2794, 0.8624], ["O", 0.8667, 0.6161, 0.1158], ["O", 0.3586, 0.8893, 0.9711], ["O", 0.4739, 0.1303, 0.4972], ["Zr", 0.3482, 0.9336, 0.5003], ["O", 0.703, 0.2119, 0.649], ["O", 0.4603, 0.9057, 0.3562], ["O", 0.9824, 0.0534, 0.3006], ["Y", 0.073, 0.5012, 0.1968], ["O", 0.1169, 0.7525, 0.8501], ["O", 0.7169, 0.386, 0.3407], ["Y", 0.2788, 0.7071, 0.967], ["O", 0.16, 0.9758, 0.1101], ["O", 0.7051, 0.6557, 0.3064], ["Zr", 0.5611, 0.8879, 0.9801], ["O", 0.6177, 0.2087, 0.1501], ["O", 0.728, 0.9963, 0.0031], ["O", 0.3439, 0.3442, 0.1304], ["O", 0.5959, 0.1695, 0.8994], ["O", 0.5014, 0.7075, 0.8982], ["O", 0.396, 0.1008, 0.7511], ["Y", 0.2431, 0.0093, 0.8513], ["O", 0.9193, 0.133, 0.0262], ["O", 0.9188, 0.5145, 0.5845], ["O", 0.8096, 0.7249, 0.5836], ["O", 0.3208, 0.6437, 0.7696], ["O", 0.7186, 0.1516, 0.3957], ["Zr", 0.8514, 0.3939, 0.4628], ["Zr", 0.7748, 0.7794, 0.1949], ["Zr", 0.7374, 0.1838, 0.0238], ["Zr", 0.8303, 0.0137, 0.3984], ["O", 0.5022, 0.0024, 0.1098], ["Y", 0.5861, 0.3019, 0.4754], ["Zr", 0.7551, 0.49, 0.2], ["O", 0.7365, 0.9369, 0.5467], ["Y", 0.0928, 0.1419, 0.4412], ["O", 0.5707, 0.8956, 0.802], ["Y", 0.2541, 0.6769, 0.3742], ["O", 0.9236, 0.4936, 0.3335], ["Y", 0.055, 0.8744, 0.2408], ["O", 0.5969, 0.5098, 0.1054], ["O", 0.0795, 0.682, 0.298], ["Y", 0.6026, 0.0382, 0.6765], ["O", 0.9735, 0.2775, 0.5282], ["O", 0.1088, 0.6226, 0.0433], ["O", 0.2954, 0.8789, 0.7066], ["O", 0.8934, 0.8286, 0.3516], ["O", 0.7073, 0.4403, 0.5734], ["O", 0.2489, 0.3338, 0.732], ["Zr", 0.4632, 0.7625, 0.7177], ["O", 0.8211, 0.3658, 0.0823], ["O", 0.805, 0.0172, 0.7685], ["O", 0.0369, 0.8073, 0.5978], ["Zr", 0.7578, 0.5748, 0.6783], ["Zr", 0.9684, 0.6924, 0.9548], ["Y", 0.9674, 0.6702, 0.462], ["O", 0.1463, 0.5966, 0.5472], ["O", 0.2201, 0.8878, 0.3609], ["O", 0.0779, 0.3695, 0.0238], ["O", 0.2433, 0.493, 0.2927], ["Zr", 0.3028, 0.2987, 0.3089]]}, "structure_after_r2scan": {"lattice_angstrom": [[11.455, 0.587, 0.203], [0.587, 11.59, -0.209], [0.203, -0.209, 10.443]], "sites_fractional": [["O", 0.6789, 0.7264, 0.071], ["Y", 0.3136, 0.9528, 0.1511], ["Y", 0.6657, 0.8002, 0.4862], ["Y", 0.0425, 0.1613, 0.1176], ["O", 0.2394, 0.7824, 0.1531], ["O", 0.6107, 0.691, 0.6531], ["O", 0.2334, 0.2782, 0.4894], ["Y", 0.9062, 0.176, 0.7282], ["Y", 0.1885, 0.347, 0.9344], ["Zr", 0.2066, 0.7121, 0.6465], ["O", 0.2438, 0.0704, 0.5836], ["O", 0.9092, 0.57, 0.8381], ["Y", 0.4731, 0.4061, 0.1556], ["Zr", 0.8954, 0.4217, 0.9455], ["O", 0.4503, 0.3309, 0.344], ["O", 0.0225, 0.0124, 0.7975], ["O", 0.3519, 0.1323, 0.2189], ["O", 0.6904, 0.5385, 0.8595], ["Zr", 0.6268, 0.3648, 0.7762], ["O", 0.6865, 0.9148, 0.3067], ["Zr", 0.5749, 0.5947, 0.0095], ["Y", 0.1057, 0.4002, 0.626], ["O", 0.4978, 0.318, 0.6638], ["O", 0.5553, 0.4117, 0.9586], ["O", 0.4023, 0.5881, 0.0867], ["Zr", 0.9191, 0.9596, 0.957], ["O", 0.494, 0.8797, 0.5612], ["Zr", 0.3553, 0.2089, 0.6278], ["O", 0.9412, 0.0438, 0.5504], ["Y", 0.5391, 0.0647, 0.2844], ["O", 0.2918, 0.7447, 0.4623], ["O", 0.9469, 0.797, 0.0861], ["Zr", 0.9004, 0.8994, 0.6657], ["O", 0.0151, 0.3391, 0.8082], ["O", 0.2095, 0.1537, 0.9718], ["O", 0.9045, 0.8139, 0.8395], ["O", 0.1137, 0.2553, 0.2781], ["Y", 0.4262, 0.1606, 0.9879], ["O", 0.7893, 0.3098, 0.8557], ["O", 0.894, 0.56, 0.0991], ["O", 0.3163, 0.893, 0.9364], ["O", 0.493, 0.1296, 0.5057], ["Zr", 0.328, 0.9159, 0.4795], ["O", 0.7369, 0.2358, 0.6194], ["O", 0.4292, 0.915, 0.3157], ["O", 0.9665, 0.0686, 0.2928], ["Y", 0.0653, 0.4849, 0.202], ["O", 0.135, 0.7239, 0.8361], ["O", 0.7219, 0.3888, 0.369], ["Y", 0.2949, 0.7048, 0.9563], ["O", 0.0694, 0.9745, 0.0605], ["O", 0.7579, 0.6717, 0.3279], ["Zr", 0.6093, 0.8755, 0.9793], ["O", 0.5708, 0.2123, 0.1271], ["O", 0.7547, 0.9355, 0.0525], ["O", 0.3328, 0.3227, 0.0687], ["O", 0.6052, 0.1938, 0.8678], ["O", 0.5027, 0.7381, 0.9228], ["O", 0.3984, 0.1108, 0.7773], ["Y", 0.2184, 0.0113, 0.8152], ["O", 0.8742, 0.135, 0.0195], ["O", 0.912, 0.5155, 0.595], ["O", 0.8266, 0.7422, 0.6009], ["O", 0.358, 0.6596, 0.7454], ["O", 0.6995, 0.1429, 0.3564], ["Zr", 0.8432, 0.383, 0.5047], ["Zr", 0.791, 0.7956, 0.1963], ["Zr", 0.7145, 0.2262, 0.0173], ["Zr", 0.8252, 0.0226, 0.397], ["O", 0.4988, 0.9891, 0.0749], ["Y", 0.5931, 0.2877, 0.4702], ["Zr", 0.7716, 0.5036, 0.2392], ["O", 0.7425, 0.9549, 0.5597], ["Y", 0.0954, 0.1253, 0.4439], ["O", 0.5836, 0.9124, 0.8003], ["Y", 0.2809, 0.6451, 0.2826], ["O", 0.925, 0.4712, 0.3522], ["Y", 0.0655, 0.866, 0.2396], ["O", 0.6037, 0.537, 0.1898], ["O", 0.0867, 0.6639, 0.2923], ["Y", 0.618, 0.0685, 0.6951], ["O", 0.9818, 0.273, 0.5531], ["O", 0.1293, 0.5492, 0.0016], ["O", 0.294, 0.8656, 0.675], ["O", 0.9013, 0.847, 0.3493], ["O", 0.7027, 0.458, 0.6239], ["O", 0.2521, 0.3339, 0.7384], ["Zr", 0.4652, 0.7925, 0.7282], ["O", 0.7776, 0.371, 0.0938], ["O", 0.8019, 0.0287, 0.7904], ["O", 0.051, 0.8034, 0.5878], ["Zr", 0.7686, 0.6025, 0.7031], ["Zr", 0.0, 0.6732, 0.9419], ["Y", 0.9764, 0.6603, 0.4705], ["O", 0.1405, 0.5727, 0.5648], ["O", 0.1943, 0.967, 0.3444], ["O", 0.0228, 0.3467, 0.0579], ["O", 0.2508, 0.4628, 0.2663], ["Zr", 0.2836, 0.2876, 0.2997]]}, "run_times": ["r²SCAN and HSE06 on the channel's crystal in our DFT code (8 atoms): 44 s on 16 vCPUs (Intel Xeon).", "melt, quench and vibrations of the glass with PET-MAD, 6 runs (99 atoms): 1,968 to 2,516 s each on 4 vCPUs (AMD EPYC).", "r²SCAN relaxation of the glass in our DFT code, 6 runs (99 atoms): 97 to 996 s each on 16 vCPUs (AMD EPYC, Intel Xeon).", "levels of the glass in our DFT code, once with HSE06 and twice with dielectric-dependent PBE0, 6 runs (99 atoms): 216 to 471 s each on 16 vCPUs (AMD EPYC, Intel Xeon).", "melt and quench of the insulator on the channel with PET-MAD, 10 runs (225 atoms): 667 to 1,393 s each on 16 vCPUs (AMD EPYC, Intel Xeon).", "r²SCAN relaxation of the stack in our DFT code, 10 runs (225 atoms): 245 to 589 s each on 16 vCPUs (AMD EPYC, Intel Xeon)."]}